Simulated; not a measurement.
{"formula": "CdZn(SCN)4", "space_group": "I-4", "property": "surface energy and band edges", "of": {"face": "(2 3 1)", "terminations": ["S, with C at 1.42 Å, N (out of SN) at 2.41 Å, S at 2.55 Å, CdS at 3.43 Å, C at 3.64 Å, N (out of CN) at 3.82 Å, C at 3.97 Å, Zn at 4.06 Å, N at 4.50 Å, C at 4.83 Å, N (out of SN) at 4.96 Å and S at 5.10 Å beneath it as cut", "S (out of SN), with C (out of CN) at 1.15 Å, N at 1.99 Å, S at 2.18 Å, S (out of SN) at 2.55 Å, C at 2.65 Å, N at 2.99 Å, Zn at 3.43 Å, CN at 3.68 Å, C at 3.84 Å, CdS at 4.06 Å, N at 4.54 Å, S at 4.73 Å and SN at 5.09 Å beneath it as cut"]}, "method": {"name": "r²SCAN on a slab", "program": "dft"}, "notes": ["The cut isn't flat, but goes round some atoms.", "The cut breaks 4.5 Cd–S (2.58 Å) bonds per nm², for the two new faces together.", "The slab's two sides differ, so its energy and stress are their means, and any pair of numbers is in the order of the terminations.", "The slab is bare and stoichiometric. A learned potential (PET-OMat) chose its cut.", "The remaining notes are on the crystal's structure and ground state.", "The gap in r²SCAN is typically 20 to 30% too narrow, by our tests."], "caution": "Some of these results are doubtful; see the notes after them.", "values": {"mean_surface_energy_J_per_m2": null, "ionisation_energy_eV": null, "electron_affinity_eV": null}, "structure": {"cell": {"a": 11.116, "c": 4.548}, "sites": [["Cd", "2a", 0, 0, 0], ["Zn", "2c", 0, 0.5, 0.25], ["C", "8g", 0.0734, 0.2753, 0.8849], ["N", "8g", 0.0441, 0.3611, 0.0131], ["S", "8g", 0.1179, 0.1571, 0.6993]], "relaxed_in": "r²SCAN", "starting_structure": "a measured one from the Crystallography Open Database", "slab": {"atoms": 98, "thickness_A": 17.9, "surface_cell": {"a": 8.18, "b": 14.36, "gamma": 110.5}}}, "ground_state": {"method": "r²SCAN", "program": "dft", "energy_above_hull_meV_per_atom": 271, "magnetic_order": "none"}, "notes_on_the_results": {"notes": ["As cut, the slab has an electric field inside, from a polar cut or from charge that passes between its sides, and it wasn't relaxed. Another termination of this face needn't have one. Such a field tilts a slab's levels, and makes its energy depend on its thickness. So its figures are unreliable, and none is given as a value."], "on_the_method": {"known_error": "None applies, since it gives no value."}}, "run_times": {"this_property": ["The learned potential PET-OMat, first guess at the structure, which DFT may not use (14 atoms): 10 s on 4 vCPUs (AMD EPYC).", "The learned potential PET-OMat, screening and relaxations of candidate slabs, 5 runs (at most 128 atoms): from 2.9 min (1 face) to 9.4 min (12 faces) on 16 vCPUs, summing to 25 min.", "r²SCAN single point, 19 runs: from 26 s (42 atoms, 10 k-points, cell with vacuum) to 9.2 min (84 atoms, 42 k-points, cell with vacuum) on 16 vCPUs, summing to 58 min.", "r²SCAN single point, 5 runs (14 atoms): from 18 s (50 k-points) to 33 s (54 k-points) on 4 vCPUs (Intel Xeon), summing to 2.0 min.", "r²SCAN relaxation in a fixed cell (42 atoms, 8 k-points, cell with vacuum, 20 steps): 1.8 min on 16 vCPUs (Intel Xeon).", "r²SCAN single point with band energies (14 atoms, 24 k-points, bands at 1 k-point): 14 s on 4 vCPUs (Intel Xeon).", "HSE06 single point (14 atoms, 24 k-points): 16 s on 16 vCPUs (Intel Xeon).", "Together these used 23 vCPU-hours.", "These runs were for 8 cuts of its faces together."]}}